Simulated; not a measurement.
{"formula": "K2VCl4", "space_group": "I4/mmm", "property": "magnetic ground state among collinear orders", "method": {"name": "r²SCAN+U+rVV10 (U = 1 eV on V)", "program": "dft", "known_error": "On oxides and halides with a U in our tests, it told rightly whether a magnet has a net moment or is an antiferromagnet in 158 of 184, missed measured ordered moments by 0.3 μB on average, and gave an order to 10 of 11 that really have none. Its competing phases and elements may have used any of our builds. Put on one zero, their energies agreed within 0.13 meV per atom in nine of ten, but about one magnetic run in fifty ended in another state."}, "notes": ["The moments are spins alone, and a site's is that within a sphere whose radius is about 0.4 of its atom's shortest bond.", "In our tests on five chlorides and bromides, the gap in r²SCAN with a U was up to 1.5 eV too narrow."], "caution": "Some of these results are doubtful; see the notes after them.", "values": {"magnetic_order": "antiferromagnetic", "kind_of_order_is_decided_in_this_method": true, "net_moment_μB_per_formula_unit": 0.0, "site_moments_μB": {"V": [2.46, -2.46]}, "list_of_orders": [{"order": "the ground state's order (spins opposed in all of the V–V pairs at 4.91 Å and half at 8.47 Å)", "energy_meV_per_magnetic_atom": -39}, {"order": "spins opposed in half of the V–V pairs at 4.91 Å and half at 8.47 Å", "energy_meV_per_magnetic_atom": -20}, {"order": "spins opposed in none of the V–V pairs at 4.91 Å and all at 8.47 Å", "energy_meV_per_magnetic_atom": -0.1}, {"order": "parallel spins", "energy_meV_per_magnetic_atom": 0}]}, "structure": {"cell": {"a": 4.895, "c": 15.473}, "sites": [["K", "4e", 0, 0, 0.359], ["V", "2a", 0, 0, 0], ["Cl", "4c", 0, 0.5, 0], ["Cl", "4e", 0, 0, 0.1615]], "relaxed_in": "r²SCAN+U+rVV10 (U = 1 eV on V)", "starting_structure": "a calculated one from the Alexandria database"}, "ground_state": {"method": "r²SCAN+U+rVV10", "program": "dft", "energy_above_hull_meV_per_atom": 24}, "notes_on_the_results": {"notes": ["By their coarse meshes of k-points, the list's energies can be several meV off.", "Spins are opposed in all of the V–V pairs at 4.89 Å and in none at 6.92 Å. The spins form alternating (110) layers, 3.5 Å apart. The pairs that Cl bridges at over 140° are V–Cl–V at 4.89 Å (180°), all opposed.", "This is the lowest state found from five collinear starts. The list's distances and energies, per V, are from rougher runs with fewer k-points, on the structure relaxed from parallel spins. With the two compared states relaxed and with the full k-points, this state lies 40 meV per V below parallel spins. The list leaves out the state without moments, which lies at +3001."]}}